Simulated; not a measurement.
{"formula": "PbSn3Te4", "space_group": "Pm-3m", "property": "surface energy and work function", "of": {"face": "(2 1 0)", "terminations": ["Sn2Te2, with PbSnTe2 at 1.42 Å beneath it as cut", "PbSnTe2, with Sn2Te2 at 1.42 Å beneath it as cut"]}, "method": {"name": "r²SCAN+rVV10 on a slab", "program": "dft", "known_error": "In our r²SCAN tests, work functions were 0.2 eV too low on average and up to 0.7 (37 faces of 16 crystals), and five elements' mean surface energies within 21% of measurement; compounds' are untested."}, "notes": ["The surface stress is rough: in our test on one face of a metal, it went from 0.8 to 1.9 N/m with the mesh and the thickness.", "The cut breaks 9.9 Sn–Te (3.19 Å) and 3.3 Pb–Te (3.19 Å) bonds per nm², for the two new faces together.", "The slab's two sides differ, so its energy and stress are their means, and any pair of numbers is in the order of the terminations.", "The slab is bare and stoichiometric. A learned potential (PET-OMat) chose its cut and starting positions, from which r²SCAN+rVV10 relaxed it, with its middle held. A reconstruction may have been missed, and no other thickness was tried.", "The values leave out spin–orbit coupling.", "The remaining notes are on the crystal's structure and ground state.", "Without spin–orbit coupling, the gap in r²SCAN+rVV10 of a compound of Pb, Bi or Po can be far wider than the real one, as it is in PbTe and Bi₂Te₃."], "caution": "Some of these results are doubtful; see the notes after them.", "structure": {"cell": {"a": 6.375}, "sites": [["Pb", "1a", 0, 0, 0], ["Sn", "3c", 0, 0.5, 0.5], ["Te", "1b", 0.5, 0.5, 0.5], ["Te", "3d", 0.5, 0, 0]], "relaxed_in": "r²SCAN+rVV10", "starting_structure": "an ordered model of a disordered alloy, made by putting other elements into a structure from the Materials Project or the Crystallography Open Database and relaxing it with the learned potential PET-OMat", "slab": {"atoms": 32, "thickness_A": 11.4, "surface_cell": {"a": 6.37, "b": 14.25, "gamma": 90.0}}}, "values": {"mean_surface_energy_J_per_m2": 0.39, "work_function_eV": null, "mean_tensile_surface_stress_averaged_over_directions_N_per_m": -0.1, "outer_atoms_move_out_from_slab_middle_A": [{"Sn": -0.31, "Te": -0.14}, {"Pb": -0.2, "Te": -0.1, "Sn": -0.3}]}, "ground_state": {"method": "r²SCAN+rVV10", "program": "dft", "energy_above_hull_meV_per_atom": 5, "magnetic_order": "none"}, "notes_on_the_results": {"notes": ["The crystal has next to no gap, but the slab has one of 0.75 eV, and its Fermi level is taken at the middle of that. So its levels are unreliable, and aren't given as values.", "The atoms of so soft a crystal can stay where the learned potential left them, with forces under the limit, so the outer atoms' moves are unsure.", "Another cut of this face gives 0.4 J/m², as the mean of its two sides."]}, "run_times": {"this_property": ["The learned potential PET-OMat, first guess at the structure, which DFT may not use (8 atoms): 8 s on 4 vCPUs (Intel Xeon).", "The learned potential PET-OMat, screening and relaxations of candidate slabs, 3 runs (at most 128 atoms): from 36 s (1 face) to 95 s (7 faces) on 16 vCPUs, summing to 2.9 min.", "r²SCAN+rVV10 relaxation in a fixed cell, 4 runs (cell with vacuum): from 17 s (16 atoms, 36 k-points, 4 steps) to 67 s (32 atoms, 18 k-points, 5 steps) on 16 vCPUs, summing to 3.6 min.", "r²SCAN+rVV10 single point, 4 runs (cell with vacuum): from 14 s (16 atoms, 81 k-points) to 79 s (32 atoms, 36 k-points) on 16 vCPUs (AMD EPYC), summing to 4.0 min.", "r²SCAN+rVV10 single point, 3 runs (8 atoms): from 22 s (891 k-points) to 49 s (810 k-points) on 4 vCPUs (AMD EPYC), summing to 1.8 min.", "r²SCAN+rVV10 single point with band energies, 4 runs (cell with vacuum): from 25 s (16 atoms, 81 k-points, bands at 10 k-points) to 2.0 min (32 atoms, 36 k-points, bands at 14 k-points) on 16 vCPUs, summing to 5.5 min.", "Together these used 4.4 vCPU-hours.", "These runs were for 4 cuts of its faces together."]}}